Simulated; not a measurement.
{"material": "amorphous SiO₂/largely crystalline HfO₂ with an oxide layer of 50% Ge and 50% In", "family": "dipole layers between amorphous silica and largely crystalline hafnia", "design": {"dopant": "In", "codopant": "Ge", "share": 50}, "added_cations_1e14_per_cm2": {"Ge": 3.63, "In": 3.63}, "method": "Learned potentials made this structure. NEP89 quenched the two films, and PET-MAD relaxed them, and then, with every mass set to 25 u, melted the middle of the stack at 5000 K, held it at 3200 K for 4.5 ps, cooled it to 1400 K in 9 ps and then to 100 K, and relaxed it. r²SCAN at 500 eV (PAW, Γ point, dipole correction) then relaxed it for up to 12 steps, towards 0.12 eV/Å. Atoms tagged 0 stayed where the potentials put them, and those tagged 2 moved as one body. The undoped stacks' and crystalline oxides' values were calculated beforehand in the DFT code, with the same PAW files. A threshold shift is the vacuum step of a blank, which is the same stack with a layer of HfO₂, less this stack's.", "check_against_measurements": "This method missed its check: for six elements, differences between mean shifts were 0.32 V off, where 0.25 was allowed and predicting no change gives 0.44. That supports a large change's direction, and not its size. The other quantities are unchecked. No measured shift was compared for Ge. No measured shift was compared for In.", "limits": "There is no silicon channel, gate metal or fixed charge, and the layer was put at the interface by hand. The potentials have no explicit long-range electrostatics. PET-MAD's energies favour large dipoles more than r²SCAN's do, so it probably exaggerates differences between layers. The slab's free faces can set its gap. The melt's height is fixed by an assumed volume for each oxide, which the added thickness mostly repeats.", "note": "This is one small glass. Its step scatters from glass to glass by 0.6 to 1.2 V, depending on the layer, so only the mean of many is a prediction. A state's shares are as the DFT code divides it among the atoms, and another division would give other shares.", "zero_of_the_shifts": "The blank only adds HfO₂ to HfO₂, which should shift nothing, yet its vacuum step lies 0.26 ± 0.05 V from that of the stack with no layer, for an unknown cause. So the zero of these shifts is unsure by about that much, and those from the blank were mostly more negative than the measured ones. This layer's mean shift is negative from the blank and positive from the stack with no layer, so the calculation doesn't show which way it moves a threshold.", "threshold_shift_of_all_cells_V": {"mean": -0.031, "standard_error": 0.067, "cells": 126, "mean_from_the_stack_with_no_layer": 0.234}, "r2SCAN": {"vacuum_step_hafnia_less_silica_eV": -2.708, "slab_gap_eV": 2.511, "highest_filled_state_shares": {"Si": 0.03, "O": 0.95, "Hf": 0.0, "Ge": 0.0, "In": 0.01}, "lowest_empty_state_shares": {"Si": 0.04, "O": 0.54, "Hf": 0.02, "Ge": 0.09, "In": 0.31}, "threshold_shift_V": 1.312, "largest_force_left_eV_per_angstrom": 0.113, "dopants": {"Ge": {"effective_coordination_number": 4.18, "oxygen_bond_angstrom": 1.778, "share_of_its_oxygens_on_Si": 0.19, "share_of_its_oxygens_on_Hf": 0.62}, "In": {"effective_coordination_number": 4.05, "oxygen_bond_angstrom": 2.076, "share_of_its_oxygens_on_Si": 0.79, "share_of_its_oxygens_on_Hf": 0.07}}, "Si_O_Si_bridges": 40, "oxygens_on_one_Si": 16, "O_O_bonds": 0}, "structure_from_the_learned_potentials": {"cell_angstrom": [10.5, 10.5, 29.0], "elements": "Si O O Si O O O O O O O O O O Si O O O O Si O Si O Si O O O Si O O Si O Si Si O O O O O Si O O Si Si Si Si Si O O O O O O Si Si O O O Si Si Si Si O O O O O O Si Si O O O O Hf O O Hf Hf O O Hf O O O O O Hf Hf O O Hf Hf O O Hf O O O O O Hf O O O Hf Hf Hf O O Hf O O O Hf O O O O O O O O Hf O Hf Hf Hf Hf O O O O O O O O Hf Hf Hf Hf O O O O O O O O Ge O O Ge O In O O O O Ge O Ge O In In In", "tags": "1001111100110100100000001010110110011001000101000001100100111100111110012212212222211111122211212111212122211212122211221122112121112212122211111111111111111111111111", "positions_angstrom": [[5.07, 5.469, 10.015], [6.033, 1.217, 6.39], [3.886, 8.082, 8.706], [2.386, 6.914, 11.156], [2.193, 3.71, 15.121], [9.558, 7.5, 10.159], [8.94, 1.666, 10.755], [6.239, 6.426, 10.693], [4.447, 2.524, 8.116], [1.002, 2.716, 5.353], [4.266, 1.863, 12.565], [6.573, 1.834, 9.782], [8.086, 0.843, 8.075], [1.707, 7.763, 9.926], [3.244, 1.565, 8.646], [6.092, 9.52, 7.922], [0.945, 6.327, 11.796], [9.304, 9.105, 8.124], [6.905, 5.936, 6.118], [1.547, 9.244, 5.957], [5.449, 5.414, 8.369], [9.769, 4.477, 8.585], [0.288, 3.91, 7.485], [2.596, 6.413, 6.08], [4.356, 2.557, 16.12], [10.462, 9.365, 5.677], [8.024, 9.604, 10.224], [6.982, 0.121, 7.092], [5.829, 6.558, 16.113], [1.558, 2.525, 12.36], [2.14, 1.703, 5.968], [8.644, 6.024, 11.959], [6.12, 5.563, 14.867], [4.805, 9.402, 8.893], [7.857, 9.764, 6.024], [8.744, 3.242, 8.814], [3.09, 7.787, 12.293], [8.753, 5.523, 7.895], [1.642, 5.239, 5.482], [2.874, 1.66, 11.829], [5.622, 3.816, 6.217], [9.032, 7.354, 6.061], [8.516, 5.862, 6.331], [6.806, 9.544, 11.234], [4.952, 2.414, 6.566], [9.449, 9.038, 9.702], [9.152, 8.893, 6.489], [4.192, 6.049, 6.06], [2.104, 0.169, 5.416], [2.278, 7.878, 5.375], [9.487, 4.816, 5.47], [2.82, 1.885, 10.187], [0.177, 9.881, 10.238], [5.515, 5.344, 6.733], [2.284, 7.912, 8.457], [2.258, 0.148, 12.016], [2.138, 6.531, 7.635], [2.01, 1.713, 7.604], [8.115, 1.87, 9.356], [8.031, 3.151, 15.128], [9.999, 6.227, 11.023], [7.117, 6.678, 12.037], [3.814, 0.082, 8.484], [1.738, 9.137, 7.56], [10.302, 4.987, 10.003], [6.93, 0.407, 12.213], [3.536, 5.987, 10.428], [4.733, 4.685, 14.696], [3.638, 4.015, 15.673], [0.465, 4.179, 5.895], [3.65, 2.209, 5.618], [5.38, 9.531, 10.446], [7.224, 9.988, 23.581], [1.976, 2.977, 23.598], [7.626, 8.299, 19.546], [1.976, 9.982, 23.586], [4.42, 6.474, 23.647], [2.49, 8.131, 19.495], [5.849, 2.977, 22.107], [9.664, 2.981, 23.644], [7.224, 2.984, 23.574], [0.604, 9.982, 22.114], [9.665, 6.484, 23.638], [9.633, 2.965, 15.661], [6.158, 6.669, 19.632], [6.124, 9.936, 20.042], [0.897, 2.931, 20.034], [4.988, 6.337, 17.934], [7.615, 4.71, 19.526], [1.976, 6.484, 23.597], [4.42, 2.972, 23.642], [0.606, 2.983, 22.123], [2.124, 4.588, 19.437], [8.684, 2.905, 19.428], [9.989, 4.732, 21.829], [7.168, 0.231, 16.422], [2.012, 8.23, 21.634], [0.877, 10.059, 19.999], [6.047, 1.224, 18.142], [8.699, 10.064, 19.858], [7.26, 8.231, 21.629], [5.019, 2.992, 18.221], [9.987, 8.233, 21.823], [8.66, 6.435, 19.901], [2.015, 4.734, 21.641], [8.518, 8.232, 23.211], [3.268, 1.224, 23.22], [7.549, 1.207, 19.569], [3.388, 6.215, 19.399], [7.262, 4.74, 21.625], [2.128, 1.189, 19.519], [4.419, 9.974, 23.645], [0.843, 6.444, 19.725], [9.665, 9.982, 23.637], [8.515, 1.232, 23.208], [7.259, 1.233, 21.623], [0.756, 1.308, 17.999], [4.078, 8.156, 18.03], [9.988, 1.235, 21.824], [4.732, 1.225, 21.823], [3.424, 9.936, 19.828], [9.114, 4.918, 18.048], [4.738, 4.728, 21.832], [3.268, 8.224, 23.22], [6.163, 2.964, 19.996], [4.898, 9.927, 18.396], [8.516, 4.732, 23.212], [10.146, 10.033, 18.288], [5.85, 9.978, 22.112], [0.28, 6.607, 16.862], [3.417, 0.877, 17.799], [9.302, 8.133, 18.368], [2.012, 1.237, 21.635], [4.736, 8.226, 21.829], [7.867, 10.325, 14.673], [7.226, 6.483, 23.591], [8.669, 0.909, 17.714], [0.606, 6.483, 22.12], [5.855, 6.478, 22.117], [3.271, 4.725, 23.225], [10.083, 3.016, 17.858], [3.443, 2.987, 19.433], [3.809, 4.695, 17.198], [6.214, 4.59, 18.066], [10.04, 0.86, 13.3], [7.104, 2.209, 16.029], [6.795, 9.123, 17.768], [6.417, 6.145, 13.395], [2.385, 0.663, 14.91], [0.786, 8.197, 16.324], [7.452, 4.648, 15.196], [5.159, 4.093, 10.788], [8.265, 0.844, 13.336], [1.463, 8.771, 17.921], [2.341, 9.232, 13.469], [7.096, 8.3, 12.222], [1.134, 4.18, 17.818], [1.941, 8.092, 15.06], [10.17, 9.534, 16.274], [9.963, 6.464, 18.482], [5.06, 10.334, 16.098], [3.682, 0.912, 16.026], [7.87, 2.577, 13.564], [5.922, 2.43, 11.544], [0.274, 1.067, 11.278], [0.906, 2.278, 14.392]]}, "structure_after_r2SCAN": {"cell_angstrom": [10.5, 10.5, 29.0], "elements": "Si O O Si O O O O O O O O O O Si O O O O Si O Si O Si O O O Si O O Si O Si Si O O O O O Si O O Si Si Si Si Si O O O O O O Si Si O O O Si Si Si Si O O O O O O Si Si O O O O Hf O O Hf Hf O O Hf O O O O O Hf Hf O O Hf Hf O O Hf O O O O O Hf O O O Hf Hf Hf O O Hf O O O Hf O O O O O O O O Hf O Hf Hf Hf Hf O O O O O O O O Hf Hf Hf Hf O O O O O O O O Ge O O Ge O In O O O O Ge O Ge O In In In", "tags": "1001111100110100100000001010110110011001000101000001100100111100111110012212212222211111122211212111212122211212122211221122112121112212122211111111111111111111111111", "positions_angstrom": [[5.057, 5.456, 9.992], [6.033, 1.217, 6.39], [3.886, 8.082, 8.706], [2.374, 6.857, 11.11], [2.004, 3.608, 14.857], [9.522, 7.452, 10.156], [8.82, 1.567, 10.806], [6.231, 6.442, 10.619], [4.447, 2.524, 8.116], [1.002, 2.716, 5.353], [4.186, 1.856, 12.572], [6.507, 1.871, 9.754], [8.086, 0.843, 8.075], [1.679, 7.736, 9.913], [3.244, 1.565, 8.646], [6.092, 9.52, 7.922], [0.93, 6.311, 11.797], [9.304, 9.105, 8.124], [6.905, 5.936, 6.118], [1.547, 9.244, 5.957], [5.449, 5.414, 8.369], [9.769, 4.477, 8.585], [0.288, 3.91, 7.485], [2.596, 6.413, 6.08], [4.119, 2.348, 15.851], [10.462, 9.365, 5.677], [7.952, 9.519, 10.196], [6.982, 0.121, 7.092], [5.603, 6.372, 15.941], [1.474, 2.491, 12.237], [2.14, 1.703, 5.968], [8.618, 5.976, 11.95], [5.947, 5.405, 14.694], [4.805, 9.402, 8.893], [7.857, 9.764, 6.024], [8.796, 3.21, 8.895], [3.118, 7.736, 12.22], [8.753, 5.523, 7.895], [1.642, 5.239, 5.482], [2.829, 1.635, 11.784], [5.622, 3.816, 6.217], [9.032, 7.354, 6.061], [8.516, 5.862, 6.331], [6.734, 9.445, 11.202], [4.952, 2.414, 6.566], [9.394, 8.982, 9.697], [9.152, 8.893, 6.489], [4.192, 6.049, 6.06], [2.104, 0.169, 5.416], [2.278, 7.878, 5.375], [9.487, 4.816, 5.47], [2.816, 1.918, 10.162], [0.109, 9.813, 10.287], [5.515, 5.344, 6.733], [2.284, 7.912, 8.457], [2.232, 0.115, 11.889], [2.138, 6.531, 7.635], [2.01, 1.713, 7.604], [8.05, 1.862, 9.359], [7.808, 2.989, 14.942], [9.983, 6.194, 11.025], [7.085, 6.623, 11.981], [3.814, 0.082, 8.484], [1.738, 9.137, 7.56], [10.32, 4.978, 9.998], [6.775, 0.335, 12.11], [3.501, 5.927, 10.368], [4.585, 4.502, 14.48], [3.456, 3.83, 15.412], [0.465, 4.179, 5.895], [3.65, 2.209, 5.618], [5.311, 9.461, 10.448], [6.954, 9.691, 23.28], [1.707, 2.68, 23.297], [7.36, 8.018, 19.244], [1.707, 9.684, 23.285], [4.15, 6.176, 23.346], [2.216, 7.887, 19.196], [5.579, 2.68, 21.805], [9.394, 2.683, 23.343], [6.954, 2.687, 23.273], [0.334, 9.685, 21.813], [9.396, 6.187, 23.337], [9.388, 2.76, 15.484], [5.869, 6.401, 19.406], [5.856, 9.655, 19.742], [0.616, 2.643, 19.725], [4.716, 6.079, 17.717], [7.368, 4.418, 19.252], [1.706, 6.187, 23.295], [4.15, 2.674, 23.341], [0.336, 2.686, 21.822], [1.863, 4.312, 19.135], [8.407, 2.61, 19.186], [9.719, 4.434, 21.528], [6.95, 0.023, 16.098], [1.743, 7.932, 21.333], [0.637, 9.738, 19.694], [5.793, 0.96, 17.842], [8.441, 9.767, 19.567], [6.991, 7.934, 21.328], [4.771, 2.728, 17.946], [9.717, 7.936, 21.522], [8.374, 6.154, 19.611], [1.746, 4.437, 21.34], [8.249, 7.935, 22.91], [2.998, 0.927, 22.918], [7.281, 0.904, 19.271], [3.098, 5.956, 19.134], [6.992, 4.442, 21.324], [1.886, 0.896, 19.212], [4.15, 9.677, 23.344], [0.558, 6.139, 19.431], [9.396, 9.685, 23.336], [8.246, 0.935, 22.907], [6.99, 0.935, 21.322], [0.516, 0.999, 17.715], [3.807, 7.893, 17.751], [9.718, 0.938, 21.523], [4.463, 0.928, 21.522], [3.177, 9.677, 19.529], [8.872, 4.607, 17.8], [4.468, 4.431, 21.53], [2.998, 7.926, 22.919], [5.891, 2.665, 19.709], [4.655, 9.652, 18.073], [8.246, 4.434, 22.91], [9.884, 9.737, 17.98], [5.58, 9.68, 21.811], [0.0, 6.306, 16.558], [3.181, 0.605, 17.498], [9.034, 7.836, 18.082], [1.742, 0.939, 21.334], [4.466, 7.928, 21.528], [7.825, 10.312, 14.418], [6.956, 6.186, 23.289], [8.421, 0.655, 17.443], [0.337, 6.185, 21.818], [5.585, 6.181, 21.816], [3.002, 4.428, 22.924], [9.838, 2.712, 17.649], [3.172, 2.699, 19.134], [3.573, 4.46, 16.958], [5.958, 4.33, 17.819], [9.98, 0.807, 13.137], [6.848, 2.024, 15.79], [6.554, 8.88, 17.469], [6.308, 6.041, 13.274], [2.124, 0.486, 14.696], [0.49, 7.897, 16.008], [7.261, 4.49, 15.055], [5.187, 4.122, 10.835], [8.217, 0.814, 13.043], [1.187, 8.466, 17.61], [2.161, 9.14, 13.279], [7.06, 8.238, 12.226], [0.89, 3.88, 17.522], [1.635, 7.878, 14.746], [9.862, 9.228, 16.001], [9.698, 6.172, 18.177], [4.838, 10.111, 15.768], [3.474, 0.702, 15.737], [7.698, 2.514, 13.344], [5.871, 2.417, 11.558], [0.262, 1.092, 11.115], [0.709, 2.191, 14.213]]}, "run_times": ["melt and quench of 2 cells with the learned potential PET-MAD, 64 runs (166 atoms): 2,093 to 8,731 s each on 4 vCPUs (AMD EPYC, Intel Xeon).", "r²SCAN relaxation, 128 runs (166 atoms): 123 to 1,197 s each on 16 vCPUs (AMD EPYC, Intel Xeon).", "HSE06 single point, 4 runs (166 atoms): 577 to 977 s each on 16 vCPUs (AMD EPYC, Intel Xeon)."]}